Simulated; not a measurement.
{"property": "capture of carriers at a defect's level", "host": "wurtzite GaN", "formula": "GaN", "space_group": "P6_3mc", "defect": "Zn on a site of Ga next to an interstitial F", "symbol": "Zn_Ga–F_i", "level": "(-1/-2)", "method": "Every value is calculated by DFT, and not measured, in our plane-wave PAW DFT code. Each is under its method's name: the screened hybrid HSE06; DD-r²SCAN, which is r²SCAN with a share of 1/ε∞ = 0.184 of unscreened exact exchange; the middle-range hybrid HISS; or plain r²SCAN, whose gap is too narrow. The cell has 156 sites, on r²SCAN's lattice, with one mean-value k-point and smooth cutoffs centred on 510 eV (HSE06 and HISS) and 570 eV (DD-r²SCAN and r²SCAN). Each charge's start came from a search of many sites, shapes and spins in r²SCAN and HSE06, on an earlier build. HSE06 relaxed those starts. To find two states that a downhill path joins, one charge's structure is then given the other charge and relaxed. Each method relaxed both states at those spins, and followed each along the line through the minima, with closed shells kept unpolarised. Lower electronic states were searched for at both minima's structures, and not at the other points. The points take a looser SCF tolerance than the default, which moved a test's energy by under 0.2 meV. Where the carrier leaves its orbital on the defect, the difference of the two curves is extended as a straight line. Levels have Kumagai and Oba's correction (Phys. Rev. B 89, 195205), and count from that method's own band edges. The ions beyond the cell are added, as a second vibration that a point charge displaces, to the relaxation energies, Huang–Rhys factors, light, barriers and cross-sections. Cross-sections follow Alkauskas, Yan and Van de Walle (Phys. Rev. B 90, 075202), on each method's anharmonic curves. All take HSE06's electron–phonon coupling with the bands within 26 meV of the edge, uncorrected for the cell's charge, and a point charge's Sommerfeld factor at HSE06's harmonic mean mass. That analysis is by our own code. There is no spin–orbit coupling, dispersion term, vibrational entropy or narrowing of the gap by vibrations.", "lab_check": {"result": "This kind missed most of the marks that were set before it was compared with measurements. Only its levels passed. The figures are HSE06's, mostly for Si, Ge and GaN, and no gate oxide or silicon nitride was checked.", "levels": "Passed in HSE06 and DD-r²SCAN, and missed in the other two. 55 of 57 were found, and missed by 0.13 eV on average (10% of the gap), and by up to 0.67. DD-r²SCAN's missed by 0.13, HISS's by 0.18 and r²SCAN's by 0.28. Differences within a host missed by 0.14 eV, which is 90% of their mean size, though those over 0.2 eV had the right sign in 93% of pairs. The only three in oxides (Ga₂O₃ and ZnO) were all about 0.4 eV too shallow (34 to 71% of their depth). HSE06's gaps of GaN and AlN are 8% too narrow, and the other hybrids' 5 to 16% too wide. Oxides' gaps may be further off.", "relaxation_energies": "Missed. 20 were too large by 0.17 eV on average (53% of the measured mean), as an offset and not a factor, and the other hybrids' were larger still. In GaN about 0.07 eV of that comes from how the measured ones are defined. Changes within a host were good to 28%, and those over 0.1 eV had the right sign in 96% of pairs. Ten phonon energies were 37% too low, largely as they leave out the ions beyond the cell.", "light": "Missed. All 16 energies were too low, by 0.45 eV on average (17%; DD-r²SCAN's missed by 12% and HISS's by 11%) and by up to 1.3 in ZnO, though changes over 0.2 eV within a host all had the right sign. Ten widths in GaN were within 11% on average, but their order was unreliable.", "cross_sections": "Missed badly. 30 of 44 got a value. The 16 that release under three times their relaxation energy were off by a median factor of 10, and by up to 10⁵. The other 14 were off by a median factor of about 6,000, and by up to 10¹⁰ or more, nearly all too low, as were all 7 at attractive centres.", "barriers": "Missed. The cross-sections' own had a value for only 11, which missed by 0.02 eV on average, or as much as their size. Of the 16 classical barriers on the curves, 8 were under 0.1 eV, and the rest were 0.12 to 2.3 eV. So a high barrier or a small cross-section here doesn't show that the real capture is slow."}, "known_error": "A random sample, of 69 levels of 25 defects, was repeated in HSE06 in a cell about twice as large, at one k-point. In gaps over 2 eV the levels moved by 0.3% of the gap on average, the relaxation energies by 1.5% of their mean and the barriers by 5% of theirs. In narrower gaps those were 1.3%, 7% and 27%, the last mostly in a few cases. Cross-sections typically moved under twofold, but at worst by over 10⁵ (in Ge). By the later, fuller set of those repeats, about one in nine distances between the minima, and one in seven Huang–Rhys factors, moved by 10% or more. Searching 26 crossings in all coordinates changed their barriers by about 20% of their mean, and lowered 5 by over 0.1 eV. In a small cell, VASP's HSE06 repeated 172 sums of the two relaxation energies to 0.3% of their mean in the wider gaps, and to 0.5% in the narrower. In one more it ended in another electronic state, and was 55% higher. A barrier that rests on an extended curve is rough. Searching 61 defects again, with three times the random moves, found a lower state at 7 of their 183 stable charges (4%).", "definitions": "Q is the mass-weighted distance along the straight line from the higher charge's minimum (x = 0) to the lower's (x = 1). A charge's relaxation energy is its energy at the other's structure above its own minimum. Its phonon energy is from the cell's curvature along Q about that minimum, and its Huang–Rhys factor counts the phonons in its relaxation. A barrier on the curves is the least classical energy at which the two states meet, with the carrier at its band's edge. Tunnelling or a crossing off the line can make a real activation energy far lower, and a repulsive centre's field adds to it. Marcus's is (released − λ)²/4λ, for the mean relaxation energy λ, where the two are within twofold. A capture is inverted if it releases more than the final charge's relaxation energy. Light's energies are vertical ones, between the level and that band's edge. They're given where they lie in the gap and both charges keep the carrier on the defect, and don't show that it glows. A width is at half height, for a Gaussian. It takes one vibration along the line for all those in the cell, and so is narrower than they would give wherever soft and stiff ones both take part. A cross-section is for direct capture by many phonons alone, into one final structure, and is the coefficient over √(3kT/m), with the density-of-states mass. It leaves out capture through excited or hydrogen-like states, other vibrations, Auger capture and light, so a real one can be far larger. The carrier is taken to be in its band, though many oxides trap holes by themselves. A host's atom between the sites, with an empty site beside it, has sometimes just swung aside by about 1 Å, with its bonds whole. A small v is a vacancy.", "notes_with_values_in_HSE06_unless_they_name_another_method": ["Some of these results are doubtful; see the notes after them."], "band_gap_eV": {"HSE06": 3.21, "DD-r²SCAN": 3.69, "HISS": 4.06, "r²SCAN": 2.36}, "level_above_valence_band_eV": {"HSE06": 1.6, "DD-r²SCAN": 1.88, "HISS": 2.06, "r²SCAN": 1.09}, "distance_between_the_minima_u½Å": {"HSE06": 4.5, "DD-r²SCAN": 4.42, "HISS": 4.54, "r²SCAN": 4.3}, "longest_move_of_an_atom_Å": {"HSE06": 0.42, "DD-r²SCAN": 0.4, "HISS": 0.42, "r²SCAN": 0.39}, "part_of_each_relaxation_energy_from_ions_beyond_the_cell_eV": 0.14, "states": [{"charge": -1, "net_spin_μB": 1, "structure_in_HSE06": "One Zn lies 0.42 Å from a 4-fold site of Ga, with 3 N at 1.95 to 2.02 Å and 1 F at 1.96 Å. One F lies between the sites, with 1 Zn at 1.96 Å, 6 N at 2.19 to 2.73 Å and 5 Ga at 2.20 to 2.79 Å. Those two atoms are 1.96 Å apart. Only an atom's twelve nearest neighbours are counted, and others may be as near as the last.", "relaxation_is_a_rough_one_from_an_extended_curve_in": "r²SCAN", "relaxation_energy_eV": {"HSE06": 0.99, "DD-r²SCAN": 1.05, "HISS": 1.28, "r²SCAN": 0.89}, "phonon_energy_meV": {"HSE06": 21, "DD-r²SCAN": 21, "HISS": 22, "r²SCAN": 20}, "Huang_Rhys_factor": {"HSE06": 42.0, "DD-r²SCAN": 44.0, "HISS": 53.0, "r²SCAN": 39.0}}, {"charge": -2, "net_spin_μB": 0, "structure_in_HSE06": "One Zn lies on a 4-fold site of Ga, with 4 N at 2.01 to 2.14 Å and 1 F at 2.03 Å. One F lies between the sites, with 2 Ga at 1.96 Å, 1 Zn at 2.03 Å and 6 N at 2.32 to 2.47 Å. Those two atoms are 2.03 Å apart.", "relaxation_energy_eV": {"HSE06": 1.3, "DD-r²SCAN": 1.31, "HISS": 1.36, "r²SCAN": 1.21}, "phonon_energy_meV": {"HSE06": 31, "DD-r²SCAN": 31, "HISS": 31, "r²SCAN": 31}, "Huang_Rhys_factor": {"HSE06": 39.0, "DD-r²SCAN": 39.0, "HISS": 41.0, "r²SCAN": 36.0}}], "electron_capture": {"reaction": "Zn_Ga–F_i(-1) + e⁻ → Zn_Ga–F_i(-2)", "centre": "repulsive", "energy_released_eV": {"HSE06": 1.62, "DD-r²SCAN": 1.81, "HISS": 1.99, "r²SCAN": 1.27}, "barrier_on_the_curves_eV": {"HSE06": 0.03, "DD-r²SCAN": 0.07, "r²SCAN": 0.0}, "Marcus's_barrier_eV": {"HSE06": 0.05, "DD-r²SCAN": 0.09, "HISS": 0.09, "r²SCAN": 0.01}, "emitted_light_eV": {"HSE06": 0.31, "DD-r²SCAN": 0.5, "HISS": 0.64, "r²SCAN": 0.06}, "its_width_at_0_K_eV": {"HISS": 0.41}, "absorbed_light_that_frees_the_carrier_eV": {"HSE06": 2.6, "DD-r²SCAN": 2.86, "HISS": 3.27}, "doubts_on_the_cross_section": "The coupling along the line is very weak, as it is where symmetry forbids it, so other vibrations, or a band just past the edge, may carry the capture. In HSE06 the curves cross close to the minimum at which the coupling was taken, where a coupling that is linear in the move vanishes, so the cross-section may be off tenfold or more, mostly by being too small.", "direct_multiphonon_cross_section_at_300_K_cm²": {"HSE06": 2.2e-20, "DD-r²SCAN": 1.1e-20, "HISS": 3.7e-21}, "its_range_among_the_hybrids_in_decades": 0.8, "in_HSE06": {"coupling_eV_per_u½Å": 0.0019, "coupling_taken_at": "Zn_Ga–F_i(-1)", "Sommerfeld_factor_at_300_K": 0.034, "coefficient_at_300_K_cm³_per_s": 5.7e-13, "cross_section_cm²": {"150 K": 4.7e-21, "450 K": 4.2e-20}, "its_activation_energy_near_300_K_eV": 0.05}}, "hole_capture": {"reaction": "Zn_Ga–F_i(-2) + h⁺ → Zn_Ga–F_i(-1)", "centre": "attractive", "energy_released_eV": {"HSE06": 1.6, "DD-r²SCAN": 1.88, "HISS": 2.06, "r²SCAN": 1.09}, "barrier_rests_on_an_extended_curve_in": "HSE06, DD-r²SCAN, HISS and r²SCAN", "barrier_on_the_curves_eV": {"DD-r²SCAN": "0.2 to 0.6, by where the extension begins", "r²SCAN": 0.02}, "Marcus's_barrier_eV": {"HSE06": 0.04, "DD-r²SCAN": 0.1, "HISS": 0.11, "r²SCAN": 0.0}, "emitted_light_eV": {"HSE06": 0.61, "DD-r²SCAN": 0.83, "HISS": 0.78}, "its_width_at_0_K_eV": {"HISS": 0.4}, "absorbed_light_that_frees_the_carrier_eV": {"HSE06": 2.9, "DD-r²SCAN": 3.19, "HISS": 3.42, "r²SCAN": 2.3}, "doubts_on_the_cross_section": "A value over 3.2e-14 cm² passes what s-wave scattering allows at 300 K, so it only shows that the capture is very fast.", "direct_multiphonon_cross_section_at_300_K_cm²": {"HSE06": 1.4e-14, "HISS": 7.3e-16, "r²SCAN": 1.6e-13}, "its_range_among_the_hybrids_in_decades": 1.3, "in_HSE06": {"coupling_eV_per_u½Å": 0.014, "coupling_taken_at": "Zn_Ga–F_i(-1)", "Sommerfeld_factor_at_300_K": 23.0, "coefficient_at_300_K_cm³_per_s": 1.4e-07, "cross_section_cm²": {"150 K": 1.6e-14, "450 K": 1.5e-14}, "its_activation_energy_near_300_K_eV": 0.0}}, "agreement_between_methods": {"the_level_lies": {"in the gap's lower half": "HSE06 and r²SCAN", "in the gap's upper half": "DD-r²SCAN and HISS"}, "the_lower_barrier_on_the_curves_is": {"the electron's": "HSE06 and HISS", "neither, within 0.05 eV or both too high": "r²SCAN"}, "the_electron's_capture_is": {"inverted": "HSE06, DD-r²SCAN, HISS and r²SCAN"}, "the_hole's_capture_is": {"inverted": "HSE06, DD-r²SCAN, HISS and r²SCAN"}, "range_of_λ_among_the_hybrids_as_percent_of_its_mean": 14}, "atoms_in_HSE06": {"orbital_that_takes_the_carrier": "By Löwdin's projections at x = 0.5 and one k-point, which can make like atoms differ, it has 67% on N4 (mostly p) and 7% on N7 (mostly p), and 4% on the half of the atoms that is furthest from the defect.", "bonds_and_near_distances_that_change_most_Å_from_-1_to_-2": ["N4–Zn1 2.917 → 2.140", "Ga2–F1 2.204 → 1.960", "Ga1–F1 2.203 → 1.960", "N2–Zn1 2.020 → 2.107", "N3–Zn1 2.021 → 2.107", "Zn1–F1 1.959 → 2.033"], "columns": "atom | place at x = 0, in Å from the defect's middle | move to x = 1, in Å | moments at x = 0 and 1, in μB | Bader charges likewise", "nearest_atoms": ["Zn1 | 0.62 -0.36 -0.67 | 0.04 -0.02 0.40 | 0.01 0.00 | 1.18 1.18", "F1 | -0.62 0.36 0.67 | -0.34 0.20 -0.14 | 0.07 0.00 | -0.83 -0.86", "N1 | 2.30 -1.32 -0.92 | 0.01 -0.01 0.00 | 0.01 0.00 | -1.67 -1.67", "N2 | -1.07 -1.40 -1.03 | 0.03 0.01 0.05 | 0.00 0.00 | -1.67 -1.68", "N3 | 0.68 1.63 -1.03 | 0.01 -0.03 0.05 | 0.00 0.00 | -1.67 -1.68", "N4 | 0.70 -0.41 2.25 | 0.01 -0.01 -0.37 | 0.71 0.00 | -1.24 -1.65", "Ga1 | -0.92 2.35 -0.23 | -0.03 0.01 -0.02 | 0.00 0.00 | 1.74 1.76", "Ga2 | -2.49 -0.37 -0.23 | -0.02 0.02 -0.02 | 0.00 0.00 | 1.74 1.76", "N5 | -2.64 -0.39 1.76 | -0.01 -0.03 0.02 | 0.00 0.00 | -1.66 -1.66", "N6 | -0.98 2.48 1.76 | 0.01 0.03 0.02 | 0.00 0.00 | -1.66 -1.66", "Ga3 | -1.03 -1.28 2.40 | 0.07 0.03 -0.07 | 0.02 0.00 | 1.72 1.69", "Ga4 | 0.60 1.53 2.40 | 0.01 -0.07 -0.07 | 0.02 0.00 | 1.72 1.69", "N7 | 2.25 -1.29 4.35 | 0.00 0.00 0.00 | 0.07 0.00 | -1.67 -1.70"]}, "curves_in_HSE06": {"columns": "x | Q in u½Å | the cell's energy in eV above its own minimum, of Zn_Ga–F_i(-1) | of Zn_Ga–F_i(-2). Brackets mark a point that the curve leaves out, as one charge's electrons are changing their state there or before it, and a dash one that wasn't obtained.", "points": ["-1.45 | -6.52 | 2.611 | 5.205", "-1.08 | -4.88 | 1.412 | 3.875", "-0.73 | -3.29 | 0.617 | 2.813", "-0.38 | -1.69 | 0.156 | 1.928", "0.00 | 0.00 | 0.000 | 1.159", "0.25 | 1.12 | 0.062 | 0.735", "0.50 | 2.25 | 0.240 | 0.379", "0.75 | 3.37 | 0.517 | 0.113", "1.00 | 4.50 | (0.845) | 0.000", "1.29 | 5.81 | (1.124) | 0.259", "1.43 | 6.42 | – | 0.645", "1.58 | 7.12 | – | 1.470", "1.72 | 7.73 | – | 2.686"]}, "host_crystal": {"primitive_cell_Å": ["3.1839 0.0000 0.0000", "-1.5920 2.7574 0.0000", "0.0000 0.0000 5.1846"], "supercell_matrix": [[3, -1, 1], [-2, -3, 2], [1, -2, -2]], "nearest_image_Å": 12.6, "means_over_directions_in_r²SCAN": {"optical_permittivity": 5.43, "static_permittivity": 9.95, "mean_longitudinal_optical_phonon_meV": 91}, "masses_of_one_band_and_valley_in_HSE06": {"electron": {"density_of_states": 0.2, "harmonic_mean": 0.2}, "hole": {"density_of_states": 1.4, "harmonic_mean": 0.51}}}, "notes_on_the_results": {"notes_with_values_in_HSE06_unless_they_name_another_method": ["This Zn_Ga–F_i(-2) lies 0.14 eV above the lowest that was found at that charge, and so is metastable. The level between the two charges' lowest states is at 1.45 eV from the valence band's edge.", "In the search for starts this pair at -2 lay above its separated parts at every Fermi level, so there it isn't bound, and would last only while they can't move.", "In HSE06 and DD-r²SCAN the carrier changes its orbital on the defect between the minima. The curves keep to one orbital, so barriers beyond that change are less sure.", "In DD-r²SCAN the range of the hole's barrier includes an extension from a point at which two orbitals seem to mix, which tends to be too high.", "In r²SCAN the curves leave out one or more points at or between the minima, from where the energy or slope breaks from their trend, so barriers beyond that are less sure."]}, "run_times": ["HSE06 relaxation and search for lower electronic states in our DFT code, 4 runs (157 atoms): 21 to 36 s each on one H100.", "HSE06 in our DFT code: both charges' relaxations, the points of both curves, and the searches for lower electronic states (157 atoms): 222 s on one H100.", "HSE06 relaxation of the perfect supercell, and band edges in the primitive cell, in our DFT code (156 atoms): 16 s on one H200.", "HSE06 electron–phonon couplings with the band edges in our DFT code (157 atoms): 134 s on one H100.", "DD-r²SCAN in our DFT code: both charges' relaxations, the points of both curves, and the searches for lower electronic states (157 atoms): 291 s on one H100.", "DD-r²SCAN relaxation of the perfect supercell, and band edges in the primitive cell, in our DFT code (156 atoms): 23 s on one H200.", "HISS in our DFT code: both charges' relaxations, the points of both curves, and the searches for lower electronic states (157 atoms): 280 s on one H100.", "HISS relaxation of the perfect supercell, and band edges in the primitive cell, in our DFT code (156 atoms): 27 s on one H200.", "r²SCAN in our DFT code: both charges' relaxations, the points of both curves, and the searches for lower electronic states (157 atoms): 931 s on 32 vCPUs (AMD EPYC 9755).", "r²SCAN relaxation of the perfect supercell, and band edges in the primitive cell, in our DFT code (156 atoms): 24 s on 32 vCPUs (AMD EPYC)."]}